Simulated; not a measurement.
{"formula": "Si", "space_group": "Fd-3m", "property": "point defect", "of": {"defect": "Pb on Si's site"}, "method": {"name": "r²SCAN supercell at one k-point, searched from several starting structures in PBEsol, corrected for its size, and set against HSE06's band edges, with the energies of the states that are stable or nearly so from a larger supercell of 128 atoms", "program": "VASP 6.6.1, with our DFT code for the band edges and the permittivity, and pydefect 0.10.1 for the correction", "known_error": "This sort of defect wasn't checked systematically, but donors' levels deeper than 0.1 eV were 0.4 eV from measured ones on average, and anion vacancies' 0.6 eV; formation energies were 0.5 eV off for Schottky and Frenkel pairs, nearly all in halides, and a like calculation of neutral oxygen vacancies was 0.8 eV off; those tests had no larger supercell."}, "notes": ["Spin–orbit coupling is left out, and could move a level in the 6p shell of Pb by half an eV or more, though hardly one in its 6s shell."], "caution": "Some of these results are doubtful; see the notes after them.", "values": {"host_band_gap_eV": 1.15, "stable_charges": [0], "transition_levels": [], "formation_energy_with_fermi_level_at_valence_band_top_eV": {"+1": 1.46, "0": 1.37}, "formation_energy_with_fermi_level_in_mid_gap_eV": 1.37, "growth_for_these_energies": {"favours_the_defect": "most", "chemical_potentials_from_elements_at_0_K_eV": {"Pb": 0.0, "Si": 0.0}, "in_equilibrium_with": ["elemental Pb"]}}, "structure": {"origin_choice": 2, "cell": {"a": 5.444}, "sites": [["Si", "8a", 0.125, 0.125, 0.125]], "relaxed_in": "r²SCAN", "starting_structure": "a measured one from the Crystallography Open Database"}, "ground_state": {"method": "r²SCAN", "program": "our DFT code", "energy_above_hull_meV_per_atom": 0, "magnetic_order": "none"}, "notes_on_the_results": {"notes": ["Charges from +2 to −2 were calculated, in a supercell of 54 atoms whose images lie 11.5 Å apart. There, at one mean-value k-point, away from Γ, VASP relaxed 15 defect structures with PBEsol, and then, with r²SCAN, the best at each charge that the defect held. A relaxation stops, often at its first step in the second functional, once it is predicted to gain under 4 meV more in the first or 8 meV in the second, and that gain is counted. One that runs out of steps may have up to 50 meV left. The size correction (after Kumagai and Oba) uses a static permittivity of 11.7.", "Aligned by the mean electrostatic potential, HSE06's valence-band top lies 0.27 eV below r²SCAN's, and its conduction-band bottom 0.09 eV above r²SCAN's, whose gap is 0.79 eV with the supercell's settings. Unless it is said below, a deep level stays put while those edges move, so its depth changes by that edge's shift.", "With r²SCAN, VASP also relaxed the states that are stable or nearly so in a larger supercell, of 128 atoms whose images lie 15.4 Å apart, and corrected them likewise. That changed their energies by −0.10 eV at +1 and −0.09 eV at 0. The results include those changes, while the structures and any other state's energy are the first cell's. Counting from the valence-band top, the first cell alone gave no level in the gap.", "The defect is neutral at every Fermi level, with no level in the gap. No positive state was found to be stable in the gap (though the crossing (+1/0) lies only 0.09 eV inside the valence band).", "At a charge of 0, it has 4 Si at 2.54 Å, where Si had 4 Si at 2.36 Å.", "At a charge of +1, where it isn't stable, the last carriers may be the band's own, which only so small a cell holds near the defect. Only the nearest neighbours are listed, so longer bonds may be left out.", "The functionals r²SCAN, HSE06 and DD-RSH-CAM agree that this defect stays neutral, with no donor or acceptor level. Further charges may be stable in HSE06 and DD-RSH-CAM. These results aren't independent: each hybrid starts from r²SCAN's structures and spins and tries no other charge, and r²SCAN takes HSE06's band edges.", "Across a series of dopants on Si's site in this crystal, r²SCAN, HSE06 and DD-RSH-CAM agree on the trend of the levels that all three give as values. Among 11 dopants, 61 pairs of those levels have the same charges and lie at least 5% of the gap apart in some functional, and all three put 61 of these pairs in the same order. That leaves out any level that one of them doesn't settle, on which they may agree less. On whether a dopant can turn positive, negative, both or neither anywhere in the gap, they agree for 14 of the 19 whose stable charges all three give.", "The remaining notes are on the crystal's structure and ground state.", "At its size, the gap in r²SCAN is typically 20 to 40% too narrow, by our tests, and can be under half the real one."]}, "run_times": {"this_property": ["Our DFT code, r²SCAN single point (2 atoms, 6×6×6 k-mesh): 5 s on 4 vCPUs (Intel Xeon).", "Our DFT code, HSE06 single point with band energies (2 atoms, 7×7×7 k-mesh, bands at 3 k-points): 4 s on 16 vCPUs (Intel Xeon).", "Our DFT code, r²SCAN single point with band energies (2 atoms, 432 k-points, bands at 4 k-points): 5 s on 4 vCPUs (Intel Xeon).", "Our DFT code, r²SCAN DFPT Γ-point phonons, permittivity and Born charges with their ground state (2 atoms, 7×7×7 k-mesh, 12×12×12 k-mesh for the density and further k-points of its own for the field's response): 14 s on 4 vCPUs (Intel Xeon).", "pydefect, finite-size charge corrections, 15 runs: 2 to 3 s each on 4 vCPUs (AMD EPYC), summing to 32 s.", "Its runs, timed or not, include those on the perfect crystal, and any on an element, but not those behind its hull of competing phases."]}}